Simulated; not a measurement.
{"formula": "Al2W3O12", "space_group": "Pbcn", "property": "the electronic and static permittivities, Born charges and optical vibrations at Γ", "method": {"name": "the dielectric response, starting from the crystal as relaxed in revPBE", "program": "our DFT code", "run_in": "revPBE", "as_run": ["Our DFT code calculated the response to a field and the vibrations at Γ by perturbation theory in revPBE, for the relaxed crystal."], "by_quantity": ["birefringence: revPBE, of the electrons alone, at long wavelengths; in size", "refractive index: revPBE, of the electrons alone, at long wavelengths"], "in_general": "Perturbation theory gives the electronic permittivity and, except in most magnets, the Born charges. Where it can't take the ground state's functional, another stands in. Harmonic vibrations give the ions' part. Against measurements, r²SCAN's electronic permittivity was typically 5% off (HSE06's 2%), at worst 31% high or 66% low, and the top frequency 3%. Across 120 crystals, r²SCAN's static permittivity was typically 4% off below 20, and 21% above. Our DFT code gives the electrons' response and force constants. A repeat uses VASP. Our own scripts take slopes where runs give only forces or Berry phases, impose symmetry and sum rules, find the modes, and apply Gonze and Lee's formulas."}, "notes": ["Our DFT code calculated the response to a field and the vibrations at Γ by perturbation theory in revPBE, for the relaxed crystal."], "structure": {"cell": {"a": 12.965, "b": 9.239, "c": 9.316}, "sites": [["Al", "8d", 0.1177, 0.2502, 0.0316], ["W", "4c", 0, 0.5275, 0.25], ["W", "8d", 0.1442, 0.1088, 0.3866], ["O", "8d", 0.024, 0.1861, 0.4393], ["O", "8d", 0.0706, 0.3607, 0.8713], ["O", "8d", 0.0891, 0.4154, 0.1542], ["O", "8d", 0.1397, 0.0827, 0.9142], ["O", "8d", 0.1616, 0.1444, 0.1991], ["O", "8d", 0.2455, 0.1866, 0.4921]], "relaxed_in": "revPBE", "starting_structure": "a calculated one from the Materials Project"}, "values": {"electronic_permittivity": 2.89, "static_permittivity": 6.4, "refractive_index": 1.7, "birefringence": 0.019, "lowest_optical_vibration_at_Γ_in_cm⁻¹": 50, "highest_vibration_at_Γ_without_the_longitudinal_shift_in_cm⁻¹": 1008, "highest_vibration_at_Γ_with_the_longitudinal_shift_in_cm⁻¹": 1008}, "notes_on_the_results": {"notes": ["Electronic permittivity ε∞, with the ions held: 2.86 along a, 2.92 along b and 2.89 along c, with a mean of 2.89. Well below the gap and above the vibrations, the mean gives a refractive index of 1.700, and the birefringence is 0.019.", "Born charges in e, as means over directions, with their range over an element's sites: Al +4.39, W +3.49 to +3.59, O −1.74 to −1.54.", "Static permittivity, with the ions free and the cell held: 6.21 along a, 6.47 along b and 6.38 along c, with a mean of 6.36. Of the 3.47 that the ions add to the mean, 0.63 comes from the vibration at 382 cm⁻¹ (kinetic energy 70% Al and 28% O), 0.36 from that at 384 cm⁻¹ (59% O and 40% Al) and 0.29 from that at 369 cm⁻¹ (78% O and 15% Al). The lowest vibration that adds 0.1 or more is at 344 cm⁻¹ (85% O and 12% W), and adds 0.12. The polar vibrations' mean frequency, weighted by what each adds and taken over inverse squares, is 369 cm⁻¹. That leaves out those under 156 cm⁻¹, which together add only 0.10.", "Optical vibrations at Γ, without the longitudinal shift, run from 50 to 1008 cm⁻¹, and number 201. The lowest one's kinetic energy is 77% O and 23% W, and the highest one's 100% O. With the field that a long polar wave brings, the polar vibrations reach 1004 cm⁻¹ at most, so the highest frequency is still the 1008 of one that isn't polar."]}, "run_times": {"this_calculation": ["Our DFT code, revPBE DFPT Γ-point phonons, permittivity and Born charges with their ground state (68 atoms, 8 k-points, further k-points of its own for the field's response): 5.0 min on 16 vCPUs (AMD EPYC)."]}}